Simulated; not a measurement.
{"series": "Films of YS (space group Fm-3m) with diffuse faces", "what_changes": "the face and the current's direction", "about": "These values are gathered from the members' own records, and the series may have further members that aren't given here. A pair of members is compared in the methods that have both. The methods disagree on it if two put it in opposite orders, each by more than any stated margin, and it's otherwise too close to tell if one is within that margin. Signs are counted likewise. A percentage is null where the mean size is within the margin. Agreement between methods doesn't show that they're right.", "quantities": [{"quantity": "the resistivity at 10 nm and 295 K, in µΩ cm", "methods_and_checks": ["Plane-wave PAW DFT, on perfect crystals, each at its functional's own 0 K lattice. Each film or square line is a flawless single crystal at 295 K, with the bulk's bands, and with walls that are assumed to scatter every electron diffusely. Grain boundaries, liners, surface states and confinement are left out, so the narrowest widths only show that model's limit. It's solved in the relaxation-time approximation, in which each state takes the transport time of the nearest patch of the Fermi surface in the bulk's full Boltzmann solution for scattering by phonons. A mean is over 192 evenly spread orientations, as for long grains in series. This model passed its lab check on elemental metals' films. With diffuse faces the main method differed from 16 measured rises in resistivity of thin single-crystal films, of 6 elemental metals and nearly all from one laboratory, by 39% on average (12 too low), where our limit for passing is 50%, and gave about half of the one magnet's. It differed from 12 less certain values by a factor of 1.5 on average. An earlier study of this model missed a stricter limit on more films. Lines are unchecked. No compound has a firm check. The indices count a conventional cell whose a, b and c are 5.53, 5.53 and 5.53 Å."], "members": [{"member": "(001), with the current along [110]", "r²SCAN": 27.0, "PBEsol": 21.6, "RPBE": 33.5, "r²SCAN with spin–orbit coupling": 27.1}, {"member": "(001), with the current at right angles to [110]", "r²SCAN": 27.0, "PBEsol": 21.6, "RPBE": 33.5, "r²SCAN with spin–orbit coupling": 27.1}, {"member": "(110), with the current along [1-10]", "r²SCAN": 29.5, "PBEsol": 24.4, "RPBE": 36.0, "r²SCAN with spin–orbit coupling": 29.6}, {"member": "(110), with the current at right angles to [1-10]", "r²SCAN": 27.3, "PBEsol": 22.0, "RPBE": 33.8, "r²SCAN with spin–orbit coupling": 27.4}, {"member": "(111), with the current along [10-1]", "r²SCAN": 28.8, "PBEsol": 23.6, "RPBE": 35.3, "r²SCAN with spin–orbit coupling": 28.9}, {"member": "(111), with the current at right angles to [10-1]", "r²SCAN": 28.8, "PBEsol": 23.6, "RPBE": 35.3, "r²SCAN with spin–orbit coupling": 28.9}], "agreement": {"margin": 0.3, "all methods": {"on_each_member's_sign": {"agree": 6, "disagree": 0}, "on_each_pair's_order": {"agree": 11, "disagree": 0, "too_close_to_tell": 4}}, "PBEsol against r²SCAN": {"on_each_member's_sign": {"agree": 6, "disagree": 0}, "on_each_pair's_order": {"agree": 11, "disagree": 0, "too_close_to_tell": 4}, "mean_difference": -5.27, "mean_absolute_difference_as_percent_of_the_mean_size": 18.8, "mean_absolute_difference_in_changes_between_members_as_percent_of_their_mean_size": 11.3}, "RPBE against r²SCAN": {"on_each_member's_sign": {"agree": 6, "disagree": 0}, "on_each_pair's_order": {"agree": 11, "disagree": 0, "too_close_to_tell": 4}, "mean_difference": 6.5, "mean_absolute_difference_as_percent_of_the_mean_size": 23.2, "mean_absolute_difference_in_changes_between_members_as_percent_of_their_mean_size": 0.0}, "r²SCAN with spin–orbit coupling against r²SCAN": {"on_each_member's_sign": {"agree": 6, "disagree": 0}, "on_each_pair's_order": {"agree": 11, "disagree": 0, "too_close_to_tell": 4}, "mean_difference": 0.1, "mean_absolute_difference_as_percent_of_the_mean_size": 0.4, "mean_absolute_difference_in_changes_between_members_as_percent_of_their_mean_size": 0.0}}}]}